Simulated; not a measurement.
{"formula": "Ag2Mo3O10", "space_group": "C2/m", "property": "relaxed structure and formation energy", "method": {"name": "r²SCAN", "program": "dft", "known_error": "On oxides and halides in our tests, it missed measured formation enthalpies by 0.07 eV per atom and volumes by 1% on average. Its competing phases and elements may have used any of our builds. Put on one zero, their energies agreed within 0.13 meV per atom in nine of ten, but about one magnetic run in fifty ended in another state."}, "notes": ["A learned potential took the relaxation's first steps, and DFT finished it. No distortion of lower symmetry was looked for, except any that an order of spins or orbitals brings, so the crystal may be unstable against one.", "The hull is built from a list of measured and predicted phases of these elements, in the same method. Most of those were relaxed by a learned potential and then loosely by DFT, which in a few left the potential's cell as it was.", "In our tests the cohesive energies of 22 transition metals missed by 0.4 eV per atom on average, and a compound carries its elements' errors in proportion.", "A label such as Ag1 counts that element's sites, in the structure's order.", "The formation energy is relative to fcc Ag, bcc Mo and O₂ molecules.", "Our list of phases has no other structure of this formula, so none was compared.", "r²SCAN puts Cu's and Ag's filled d levels too high, so such a compound's gap is typically 0.8 to 1.5 eV too narrow, and can close."], "caution": "Some of these results are doubtful; see the notes after them.", "structure": {"cell": {"a": 17.953, "b": 5.85, "c": 9.602, "beta": 113.36}, "sites": [["Ag", "4i", 0.0315, 0, 0.3694], ["Ag", "4i", 0.2445, 0, 0.534], ["Mo", "4g", 0, 0.2534, 0], ["Mo", "4i", 0.3131, 0, 0.984], ["Mo", "4i", 0.4004, 0, 0.4329], ["O", "4e", 0.25, 0.25, 0], ["O", "4h", 0, 0.3015, 0.5], ["O", "4i", 0.0353, 0, 0.1429], ["O", "4i", 0.2807, 0, 0.7923], ["O", "4i", 0.3595, 0, 0.2334], ["O", "4i", 0.4636, 0, 0.8561], ["O", "8j", 0.0996, 0.2793, 0.982], ["O", "8j", 0.1439, 0.271, 0.5041]], "relaxed_in": "r²SCAN", "before_relaxation": {"source": "a calculated one from the Alexandria database", "space_group": "C2/m", "cell": {"a": 18.251, "b": 5.956, "c": 9.749, "beta": 112.29}, "sites": [["Ag", "4i", 0.0366, 0, 0.3747], ["Ag", "4i", 0.2452, 0, 0.5421], ["Mo", "4g", 0, 0.2537, 0], ["Mo", "4i", 0.3141, 0, 0.9866], ["Mo", "4i", 0.401, 0, 0.4313], ["O", "4e", 0.25, 0.25, 0], ["O", "4h", 0, 0.3018, 0.5], ["O", "4i", 0.0327, 0, 0.1421], ["O", "4i", 0.2829, 0, 0.7952], ["O", "4i", 0.3607, 0, 0.2326], ["O", "4i", 0.4655, 0, 0.8569], ["O", "8j", 0.1002, 0.2781, 0.9835], ["O", "8j", 0.1452, 0.272, 0.5072]]}}, "values": {"formation_energy_eV_per_atom": -1.598, "energy_above_hull_meV_per_atom": 128, "cohesive_energy_eV_per_atom": 5.0, "band_gap_eV": 0.13, "gap_is_direct": false, "least_direct_gap_eV": 0.23, "density_g_per_cm3": 4.76, "volume_Å3_per_atom": 15.43, "magnetic_order": "none", "dimensions_of_bonding": 3, "is_polar": false, "nearest_neighbours_Å": {"Mo–O": 1.7, "Ag–O": 2.2}, "neighbours": {"Ag1": "5 O (1 at 2.20, 2 at 2.36 and 2 at 2.49 Å) and 1 Ag at 3.13 Å", "Ag2": "5 O (1 at 2.30, 2 at 2.33 and 2 at 2.55 Å) and 2 Ag at 3.02 Å [distorted AgO₅ square pyramid]", "Mo1": "6 O (2 at 1.87, 2 at 1.92 and 2 at 1.95 Å) [MoO₆ octahedron, angles 81 to 98°]", "Mo2": "6 O (5 at 1.70 to 1.96 and 1 at 2.20 Å) [MoO₆ octahedron, uneven bonds, angles 83 to 101°]", "Mo3": "5 O (1 at 1.76, 2 at 1.78 and 2 at 2.01 Å) [MoO₅ square pyramid]", "O1": "2 Mo at 1.89 Å (180° apart)", "O2": "2 Mo at 2.01 Å (109° apart) and 2 Ag at 2.36 Å", "O3": "2 Mo at 1.95 Å (99° apart) and 1 Ag at 2.20 Å", "O4": "1 Mo at 1.70 Å and 1 Ag at 2.30 Å (Mo–O–Ag 177°)", "O5": "2 Mo at 1.76 and 2.20 Å (178° apart)", "O6": "2 Mo at 1.92 Å (97° apart)", "O7": "2 Mo at 1.87 and 1.96 Å (140° apart)", "O8": "1 Mo at 1.78 Å and 3 Ag (1 at 2.33, 1 at 2.49 and 1 at 2.55 Å)"}, "shortest_distances_of_other_pairs_Å": {"Mo–Mo": 2.89, "Ag–Mo": 3.31}, "lowest_mixture_of_other_formulas": [{"formula": "Ag4Mo5O17", "space_group": "P-1", "share_of_atoms": 0.867, "formation_energy_eV_per_atom": -1.674, "structure_is_by_analogy": true}, {"formula": "MoO3", "space_group": "P2_1/c", "share_of_atoms": 0.133, "formation_energy_eV_per_atom": -2.069, "structure_is_from": "the Materials Project"}], "energy_above_that_mixture_meV_per_atom": 128}, "notes_on_the_results": {"notes": ["With a gap as narrow as this crystal's, r²SCAN can put the wrong valley lowest, as it does in Ge.", "Through its 5 O, Ag1 shares edges with 2 Ag and 2 Mo, and corners with 2 Ag (Ag–O–Ag 141°) and 4 Mo. Through its 5 O, Ag2 shares edges with 3 Ag and 1 Mo, and corners with 2 Ag (Ag–O–Ag 141°) and 3 Mo. Through its 6 O, Mo1 shares edges with 2 Mo, and corners with 2 Ag and 2 Mo (Mo–O–Mo 140°). Through its 6 O, Mo2 shares corners with 1 Ag and 5 Mo (Mo–O–Mo 140 to 180°). Through its 5 O, Mo3 shares edges with 3 Ag and 1 Mo, and corners with 4 Ag and 1 Mo (Mo–O–Mo 178°).", "The MoO₃ in the mixture lies 28 meV per atom below a measured form, which is in space group Pnma (COD 9014987).", "No lower state came from starting with parallel or opposed spins.", "The band gap is indirect, from the zone-boundary point k = (1, 0, 0) to Γ. The least direct gap lies at the zone-boundary point k = (1, 0, 0). Here k is in the reciprocal axes of the conventional cell."]}, "run_times": {"relaxation_and_ground_state": ["The learned potential PET-MAD, first guess at the structure, which DFT may not use (30 atoms): 14 s on 4 vCPUs (Intel Xeon).", "r²SCAN single point, 6 runs (30 atoms): from 9 s to 25 s (both of those: 36 k-points, spin-polarised, light settings) on 16 vCPUs, summing to 1.7 min.", "r²SCAN single point (30 atoms, 36 k-points, light settings): 27 s on 4 vCPUs (Intel Xeon).", "r²SCAN relaxation (30 atoms, 108 k-points, 8 steps): 74 s on 16 vCPUs (Intel Xeon).", "r²SCAN single point with band energies, 2 runs (30 atoms, 60 k-points): 28 s (bands at 44 k-points) and 39 s (bands at 111 k-points) on 16 vCPUs (Intel Xeon).", "Together these used 68 vCPU-minutes."]}}